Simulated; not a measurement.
{"formula": "Gd5Sn4", "space_group": "Pnma", "property": "magnetic ground state among collinear orders", "method": {"name": "r²SCAN", "program": "dft", "known_error": "On compounds whose moments are Gd's in our tests, it told rightly whether a magnet has a net moment or is an antiferromagnet in 74 of 88, and gave a net moment to 14 of the 68 antiferromagnets. Its competing phases and elements may have used any of our builds. Put on one zero, their energies agreed within 0.13 meV per atom in nine of ten, but about one magnetic run in fifty ended in another state."}, "notes": ["The moments are spins alone, and a site's is that within a sphere whose radius is about 0.4 of its atom's shortest bond.", "A label such as Gd1 counts that element's sites, in the structure's order.", "The values with spin–orbit coupling rest on a further run, with no atom moved and the spins started along c. All the others leave it out.", "The polarisation is averaged over about 0.1 eV.", "r²SCAN can choose the wrong magnetic order in a metal."], "caution": "Some of these results are doubtful; see the notes after them.", "structure": {"cell": {"a": 7.99, "b": 15.623, "c": 8.304}, "sites": [["Gd", "4c", 0.1585, 0.25, -0.001], ["Gd", "8d", -0.0035, 0.0935, 0.6818], ["Gd", "8d", 0.1656, 0.6251, 0.83], ["Sn", "4c", 0.0321, 0.25, 0.3968], ["Sn", "4c", 0.2914, 0.25, 0.6452], ["Sn", "8d", 0.1723, 0.0402, 0.0341]], "relaxed_in": "r²SCAN", "starting_structure": "a calculated one from the Open Quantum Materials Database"}, "values": {"magnetic_order": "ferromagnetic", "kind_of_order_is_decided_in_this_method": true, "net_moment_μB_per_formula_unit": 38.0, "magnetisation_T": 1.71, "site_moments_μB": {"Gd1": 7.35, "Gd2": 7.3, "Gd3": 7.25, "Sn1": -0.07, "Sn2": -0.1, "Sn3": -0.09}, "spin_polarisation_at_fermi_level_percent": 100, "whole_band_gap_of_the_insulating_spin_eV": 0.72, "with_spin_orbit": {"sizes_of_spin_moments_μB": {"Gd": 7.26}, "net_spin_moment_μB_per_formula_unit": 37.88}, "without_it_on_the_same_k_points": {"sizes_of_spin_moments_μB": {"Gd": 7.29}, "net_spin_moment_μB_per_formula_unit": 38.0}, "list_of_orders": [{"order": "parallel spins", "energy_meV_per_magnetic_atom": 0}, {"order": "spins opposed in none of the Gd1–Gd3 pairs at 3.54 Å, none at 3.65 Å, none of the Gd1–Gd2 pairs at 3.82 Å and all of the Gd2–Gd3 pairs at 3.87 Å", "energy_meV_per_magnetic_atom": 39}, {"order": "spins opposed in half of the Gd1–Gd3 pairs at 3.54 Å, half at 3.65 Å, half of the Gd1–Gd2 pairs at 3.82 Å and none of the Gd2–Gd3 pairs at 3.87 Å", "energy_meV_per_magnetic_atom": 52}, {"order": "spins opposed in all of the Gd1–Gd3 pairs at 3.54 Å, all at 3.65 Å, all of the Gd1–Gd2 pairs at 3.82 Å and none of the Gd2–Gd3 pairs at 3.87 Å", "energy_meV_per_magnetic_atom": 67}]}, "ground_state": {"method": "r²SCAN", "program": "dft", "energy_above_hull_meV_per_atom": 0}, "notes_on_the_results": {"notes": ["By their coarse meshes of k-points, the list's energies can be several meV off.", "This is the lowest state found from 18 collinear starts. The list's distances and energies, per Gd, are from rougher runs with fewer k-points, on the structure relaxed from parallel spins. With the two compared states relaxed and with the full k-points, the best other state lies 27 meV per Gd higher. The list leaves out further states, from +59 up.", "The best other state, which lay at +39 meV per Gd in the rougher runs, has relaxed into a structure that differs from the ground state's by a strain of up to 2.0% and shifts of up to 0.37 Å. A start with parallel spins that is relaxed from there reaches no clearly lower form.", "It is a half-metal, with its gap in the minority spin."]}}